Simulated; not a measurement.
{"formula": "C10H8N2O4", "space_group": "C2/c", "property": "effective masses", "method": {"name": "r²SCAN+rVV10 without spin–orbit coupling or phonons, as the bare bands' conductivity masses, averaged over each edge's carriers at 300 K", "program": "The DFT code and BoltzTraP2 26.3.1"}, "notes": ["A carrier's mass is the harmonic mean over directions.", "The distance to the next band is the least at one k-point, among the states within 0.1 eV of the edge.", "A density-of-states mass gives the effective density of states at 300 K, and can lie under the conductivity mass where a band isn't parabolic.", "Coordinates of k are in the reciprocal axes of the conventional cell.", "The remaining notes are on the crystal's structure and ground state.", "In a crystal of molecules, the gap in r²SCAN+rVV10 was typically 35 to 45% narrower than by G₀W₀ in our tests."], "caution": "Some of these results are doubtful; see the notes after them.", "values": {"electron_mass_mₑ": 15, "electron_masses_by_direction_mₑ": {"at 17° from the normal to the ab plane": 8.9, "along b": 20, "at 17° from a": 30}, "electron_density_of_states_mass_mₑ": 14, "effective_density_of_conduction_states_at_300_K_per_cm3": 1.3e+21, "conduction_bottom_at": "near k = (0.63, 0, 0.3)", "distance_to_the_next_conduction_band_eV": 0.0, "hole_mass_mₑ": 7.6, "hole_masses_by_direction_mₑ": {"at 5° from [10−1]": 3.7, "at 21° from [101]": 13, "along b": 23}, "hole_density_of_states_mass_mₑ": 13, "effective_density_of_valence_states_at_300_K_per_cm3": 1.2e+21, "valence_top_at": "near k = (0.87, 0, −0.34)", "distance_to_the_next_valence_band_eV": 0.0}, "structure": {"cell": {"a": 10.263, "b": 11.483, "c": 7.738, "beta": 107.88}, "sites": [["C", "4e", 0, 0.0754, 0.25], ["C", "4e", 0, 0.837, 0.25], ["C", "8f", 0.0775, 0.3917, 0.2904], ["C", "8f", 0.1018, 0.0155, 0.381], ["C", "8f", 0.1022, 0.1049, 0.8817], ["C", "8f", 0.1189, 0.2667, 0.2832], ["H", "8f", 0.1075, 0.4163, 0.4338], ["H", "8f", 0.1314, 0.4478, 0.2216], ["H", "8f", 0.1773, 0.0636, 0.4844], ["H", "8f", 0.1802, 0.153, 0.9827], ["O", "8f", 0.0576, 0.3398, 0.893], ["O", "8f", 0.2321, 0.2277, 0.3036], ["N", "4e", 0, 0.1982, 0.25], ["N", "4e", 0, 0.7106, 0.25]], "relaxed_in": "r²SCAN+rVV10", "starting_structure": "a measured one from the Crystallography Open Database"}, "ground_state": {"method": "r²SCAN+rVV10", "program": "dft", "energy_above_hull_meV_per_atom": 334, "magnetic_order": "none"}, "notes_on_the_results": {"notes": ["HSE06 puts the valence top at zone-boundary point k = (0.5, 0.5, −0.5), so the holes' masses may differ from these."], "on_the_method": {"known_error": "We have no test on crystals of molecules or on bands as narrow as its electrons' and holes', whose masses depend strongly on the functional, and whose real carriers often hop as small polarons."}}, "run_times": {"this_property": ["r²SCAN+rVV10 single point with band energies, 7 runs (48 atoms, 3×3×3 k-mesh): from 6 s (bands at 37 k-points) to 59 s (bands at 268 k-points) on 16 vCPUs, summing to 3.2 min.", "BoltzTraP2, band interpolation and Boltzmann transport (48 atoms, 7 bands, 554 irreducible k-points): 17 s on 4 vCPUs (Intel Xeon).", "Together these used 52 vCPU-minutes."]}}